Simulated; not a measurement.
{"formula": "MgMoRh2", "space_group": "P4/mmm", "property": "Bader charges", "method": {"name": "r²SCAN, with Bader's analysis of the density", "program": "our DFT code", "known_error": "In our tests on over 100 crystals, our DFT code's and VASP's mean charges of an element differed by 0.01 e in the median, and by about 0.3 e at most, in perchlorates, where our DFT code's match a calculation with all the electrons."}, "notes": ["A Bader charge is not an oxidation state: in a salt it's usually smaller, and in an alloy it also counts how the atoms share the space.", "Our own script averages the atoms' charges, and gives any maximum of the density on a bond between two like atoms of a non-metal or metalloid to those atoms.", "Electrons between the atoms, as in an electride, count as an atom's unless the density has a maximum there."], "structure": {"cell": {"a": 2.863, "c": 7.162}, "sites": [["Mg", "1a", 0, 0, 0], ["Mo", "1b", 0, 0, 0.5], ["Rh", "2h", 0.5, 0.5, 0.2543]], "relaxed_in": "r²SCAN", "starting_structure": "a calculated one from the Alexandria database"}, "values": {"mean_charges_e": {"Mg": 1.57, "Mo": 0.8, "Rh": -1.19}, "mean_basin_volumes_Å3": {"Mg": 5.2, "Mo": 13.3, "Rh": 20.1}}, "ground_state": {"method": "r²SCAN", "program": "our DFT code", "energy_above_hull_meV_per_atom": 34, "magnetic_order": "none"}, "run_times": {"this_property": ["Our DFT code, r²SCAN single point with Bader charges (4 atoms, 3,468 k-points): 17 s on 4 vCPUs (AMD EPYC)."]}}